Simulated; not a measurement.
{"title": "Si₂H₆(g) → SiH₃* + SiH₃*, at two bonded surface atoms (bare In and bare N) on InN(10-10)", "sort": "dissociative adsorption", "process": "epitaxy on InN from the vapour, or its doping, pretreatment or contamination", "equation": "Si₂H₆(g) → SiH₃* + SiH₃*", "surface": "InN(10-10): the unreconstructed m-plane. It is clean. The site is two bonded surface atoms (In and N), which are bare. In the equation, * marks a group on the surface.", "molecules": ["disilane"], "series": [{"series": "dissociative adsorption, as the reaction changes (crystal: InN; face: (10-10); cover of the other sites: none; at two bonded surface atoms (bare In and bare N))", "what_changes": "the reaction", "here": "Si₂H₆(g) → SiH₃* + SiH₃*"}, {"series": "dissociative adsorption, as the crystal changes (reaction: Si₂H₆(g) → SiH₃* + SiH₃*; face: (10-10); cover of the other sites: none; site: two bonded surface atoms)", "what_changes": "the crystal", "here": "InN, at two bonded surface atoms (bare In and bare N)"}, {"series": "dissociative adsorption, as the face changes (reaction: Si₂H₆(g) → SiH₃* + SiH₃*; crystal: InN; cover of the other sites: none)", "what_changes": "the face", "here": "(10-10), at two bonded surface atoms (bare In and bare N)"}], "method": {"slab": "The slab has 6 atomic layers, and was built at the bulk's r²SCAN+rVV10 lattice constants. Its lowest two layers are held, as is the underside's ending of H. The top's reconstruction and cover were chosen, and weren't tested against others. For this record DFT relaxed all but the 48 held atoms of the slab's 112 (In₄₈N₄₈H₁₆), in a periodic cell of 14.15 by 11.41 Å at 90° (1.61 nm²) that is 25 Å high.", "dft": "Plane-wave PAW DFT in our DFT code, with a cutoff of 510 eV (around which the plane waves fade out), a 2×2 mesh of k-points shifted from Γ by 0.5 and 0.5 of a step, Gaussian smearing of 0.02 eV and a dipole correction. Each gas is one molecule in a box, at the same cutoff. Structures were converged on r²SCAN+rVV10's own forces, to 0.03 eV/Å unless a doubt says otherwise, by our optimiser, in which a learned potential only chooses the next point. Each energy is then a single point with a search for lower electronic states, magnetic ones included. The values in HSE06-D3(BJ), rev-vdW-DF2 and RPBE are such single points on r²SCAN+rVV10's structures, and not those methods' own minima or saddles. RPBE has no dispersion term, so can put a state that dispersion binds, as it does a large adsorbed molecule, far too high.", "search": "Paths were searched with the potential PET-MAD (PET-MAD-S 1.6, learned from r²SCAN without spin), with D3(BJ) added. From 2 choices of reacting atoms it relaxed 240 poses with the bonds half made, tried to climb from 31 of them to saddles, and drove the bonds from 78 other starts, and found 0 paths. The choices were of these sorts: SiH₃ goes to the In atom and SiH₃ to the N atom; SiH₃ goes to the N atom and SiH₃ to the In atom. A path, or another reaction altogether, may exist.", "zero_point_terms": "They are harmonic, from the vibrations of 14 atoms at and around the reacting bonds, with all the others held. Each is for r²SCAN+rVV10's own states, and needn't suit a method whose value is between others."}, "known_errors": ["This sort of step missed our check against measurements. Against 3 measured activation energies of hydrides' and HCl's sticking on Si(001) and Ge(001), with zero-point terms added and the lowest of our mechanisms for each, r²SCAN+rVV10 was off by 0.33 eV on average (98% of their mean size), and too low in each. On the same structures the error was 0.26 eV (77%) in HSE06-D3(BJ), 0.21 eV (62%) in rev-vdW-DF2, 0.19 eV (57%) in RPBE. An apparent activation energy of sticking is only a rough measure of the saddle's energy from the gas.", "In 94 random steps of this kind, a second search with two to four times the tries found a path more than 0.1 eV lower, or one with no barrier, in 6, where barriers averaged 1.0 eV. Six slower ones hadn't ended, and neither search can find a mechanism that wasn't among its routes.", "On our structures, mostly of non-metals, VASP's single points repeated 133 of r²SCAN+rVV10's barriers to 0.008 eV on average (1% of their mean size), and 159 reaction energies to 0.012 eV (1%). A finer k-mesh moved such values by under 0.01 eV on average (under 1%), and by 0.17 eV at most.", "Energies are electronic ones, extrapolated to no smearing, with no zero-point, thermal or entropy terms and no spin–orbit coupling. They hold for this slab and coverage, and the slab's size wasn't varied for this case."], "reacting_bonds": {"where_the_product's_search_began": "SiH₃ goes to the N atom and SiH₃ to the In atom", "bonds_to_form": ["Si113–N6", "Si114–In2"], "bonds_to_break": ["Si113–Si114"]}, "outcome": "No path for this step was found, so the barrier is unknown. One search ended thus: “The search with the potential found no path.” The product is the lowest that a separate search with the potential found, relaxed by DFT.", "values": [{"quantity": "barrier", "definition": "No path was found.", "eV": null}, {"quantity": "reaction energy", "definition": "The energy of the surface after the step less that of the reactants apart. It's negative where the step releases energy.", "eV": {"r²SCAN+rVV10": -3.14, "HSE06-D3(BJ)": -3.37, "rev-vdW-DF2": -2.82, "RPBE": -2.0}, "agreement": "The slab's 3 methods with dispersion agree on the sign, and span 0.55 eV, or 18% of r²SCAN+rVV10's value. RPBE, without dispersion, has the same sign as r²SCAN+rVV10.", "zero_point_term_to_add_eV": {"r²SCAN+rVV10": 0.05}}], "states": {"about": "All of these are r²SCAN+rVV10's, unless a key names another method. An atom's number is its place in the cell, and a bonded neighbour is any atom within about 1.3 times the sum of the covalent radii, which at a saddle can be a mere contact. Energies count from the surface before the step, with any arriving gas far away. Stiff vibrations are the harmonic ones above 1300 cm⁻¹, of the atoms around the reacting bonds alone. Bader's charges are left out where their basins were doubtful, and on a slab with covalent bonds between like atoms, where their signs can mislead. Löwdin's are on another scale, and are too positive by the electrons that their orbitals miss, as their mean shows. A slab's gap and edges are those of the whole thin slab at its k-points, surface states and underside included, so they aren't the material's own. Those points omit Γ, so they can overstate even the slab's gap, and serve only to compare states. Where a molecule has no bound empty level, its LUMO is a state of its box. The dipole is the whole cell's, and is positive where its positive end is on top.", "in_order": [{"state": "the surface before the step", "is": "a minimum", "bonded_neighbours_Å": {"In2": "N6 2.04, N23 2.12, N22 2.12", "N6": "In2 2.04, In27 2.10, In26 2.11"}, "bader_charges_e": {"In2": 1.42, "N6": -1.45}, "loewdin_charges_e": {"In2": 0.95, "N6": -0.87, "mean of all atoms": 0.02}, "gap_eV": {"r²SCAN+rVV10": 1.18, "HSE06-D3(BJ)": 1.8}, "band_edges_from_the_vacuum_eV": {"r²SCAN+rVV10": {"highest_filled": -5.43, "lowest_empty": -4.24}, "HSE06-D3(BJ)": {"highest_filled": -5.75, "lowest_empty": -3.95}}, "dipole_e_Å": 0.51}, {"state": "the arriving gas", "is": "a molecule of Si₂H₆", "lengths_Å": {"Si113–Si114": 2.34}, "stiff_vibrations_per_cm": [2209, 2214, 2215, 2216, 2224, 2225], "bonded_neighbours_Å": {"Si113": "H118 1.48, H119 1.48, H120 1.48, Si114 2.34", "Si114": "H117 1.48, H116 1.48, H115 1.48, Si113 2.34"}, "loewdin_charges_e": {"Si113": 0.4, "Si114": 0.4, "mean of all atoms": 0.05}, "homo_lumo_gap_eV": {"r²SCAN+rVV10": 7.19, "HSE06-D3(BJ)": 7.45}}, {"state": "the surface after the step", "is": "a minimum", "energy_eV": -3.14, "lengths_Å": {"Si113–N6": 1.72, "Si114–In2": 2.58, "Si113–Si114": 4.04}, "stiff_vibrations_per_cm": [1836, 2179, 2199, 2211, 2214, 2222], "bonded_neighbours_Å": {"In2": "N22 2.18, N23 2.18, N6 2.25, Si114 2.58", "N6": "Si113 1.72, In27 2.20, In26 2.20, In2 2.25", "Si113": "H120 1.48, H119 1.48, H118 1.55, N6 1.72", "Si114": "H117 1.49, H115 1.49, H116 1.49, In2 2.58"}, "bader_charges_e": {"In2": 1.19, "N6": -1.91, "Si113": 2.87, "Si114": 1.96, "sum over the atoms from the gas": 0.69}, "loewdin_charges_e": {"In2": 0.7, "N6": -0.92, "Si113": 0.86, "Si114": 0.29, "mean of all atoms": 0.02}, "gap_eV": {"r²SCAN+rVV10": 1.2, "HSE06-D3(BJ)": 1.84}, "band_edges_from_the_vacuum_eV": {"r²SCAN+rVV10": {"highest_filled": -5.44, "lowest_empty": -4.23}, "HSE06-D3(BJ)": {"highest_filled": -5.81, "lowest_empty": -3.97}}, "dipole_e_Å": 0.46, "other_bonds_since_the_reactants": "In10–H118 formed"}]}, "structures": {"about": "Positions in Å of the reacting groups and the atoms that hold them, with the vacuum along +z. The slab is periodic in its plane, so two bonded atoms may be printed a cell apart. The minima and saddles are r²SCAN+rVV10's.", "the surface before the step": "In2 5.31 3.00 14.54; N6 5.31 5.02 14.82; In10 5.31 8.71 14.54; N22 3.54 2.12 13.78; N23 7.08 2.12 13.78; In26 3.54 5.67 13.88; In27 7.08 5.67 13.88", "the surface after the step": "In2 5.31 2.77 14.99; N6 5.31 5.02 14.86; In10 5.31 8.68 14.62; N22 3.59 2.16 13.79; N23 7.02 2.16 13.79; In26 3.49 5.65 13.80; In27 7.12 5.65 13.80; Si113 5.31 5.73 16.43; Si114 5.33 1.80 17.38; H115 6.55 0.98 17.56; H116 5.33 2.86 18.43; H117 4.13 0.95 17.59; H118 5.30 7.27 16.30; H119 4.09 5.46 17.22; H120 6.53 5.47 17.22"}, "run_times": ["relaxations with the learned potential PET-MAD and D3(BJ) (112 atoms): 45 s on 8 vCPUs (AMD EPYC).", "search for the step's paths with the learned potential PET-MAD and D3(BJ), 2 runs (120 atoms): 2,601 to 6,188 s each on 16 vCPUs (AMD EPYC).", "search for the lowest product with the learned potential PET-MAD and D3(BJ) (120 atoms): 319 s on 16 vCPUs (Intel Xeon).", "r²SCAN+rVV10 relaxation in our DFT code, with the learned potential PET-MAD choosing the steps, 2 runs (112 to 120 atoms): 50 to 94 s each on 16 vCPUs (AMD EPYC).", "r²SCAN+rVV10 single point in our DFT code, with a search for lower electronic states, 2 runs (112 to 120 atoms): 121 to 171 s each on 16 vCPUs (AMD EPYC).", "r²SCAN+rVV10 relaxation of a molecule in our DFT code, with the learned potential PET-MAD choosing the steps (8 atoms): 16 s on 8 vCPUs (AMD EPYC).", "r²SCAN+rVV10 single point of a molecule in our DFT code, with a search for lower electronic states (8 atoms): 25 s on 8 vCPUs (AMD EPYC).", "rev-vdW-DF2 single point of a molecule in our DFT code, with a search for lower electronic states (8 atoms): 11 s on 8 vCPUs (AMD EPYC).", "RPBE single point of a molecule in our DFT code, with a search for lower electronic states (8 atoms): 6 s on 8 vCPUs (AMD EPYC).", "HSE06-D3(BJ) single point of a molecule in our DFT code, with a search for lower electronic states (8 atoms): 13 s on 8 vCPUs (AMD EPYC).", "rev-vdW-DF2 single point in our DFT code, with a search for lower electronic states, 2 runs (112 to 120 atoms): 107 to 219 s each on 16 vCPUs (AMD EPYC).", "RPBE single point in our DFT code, with a search for lower electronic states, 2 runs (112 to 120 atoms): 62 to 70 s each on 16 vCPUs (AMD EPYC).", "HSE06-D3(BJ) single point in our DFT code, with a search for lower electronic states (112 atoms): 29 s on one H200.", "HSE06-D3(BJ) single point in our DFT code, with a search for lower electronic states (120 atoms): 27 s on one H100.", "r²SCAN+rVV10 force constants by finite differences in our DFT code, 2 runs (112 to 120 atoms): 475 to 4,183 s each on 16 vCPUs (AMD EPYC, Intel Xeon).", "r²SCAN+rVV10 force constants by finite differences in our DFT code (8 atoms): 80 s on 8 vCPUs (AMD EPYC)."]}